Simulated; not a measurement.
{"material": "amorphous Ga₀.₆Zr₀.₄O₁.₂₄N₀.₃₁ on Si", "family": "amorphous insulators on silicon, germanium and other cubic channels", "design": {"channel": "Si", "host": "Ga", "guest": "Zr", "share": 0.4, "nitrogen": 0.2}, "what": "one periodic stack of amorphous Ga₀.₆Zr₀.₄O₁.₂₄N₀.₃₁ and Si(001), with two interfaces", "formula": "Ga30Zr20N18O74Si88", "method": "A stack is periodic, with two abrupt interfaces on Si(001), and has no native oxide, interlayer, hydrogen or fixed charge. The insulator has just enough extra anions to take the electrons of the faces' cut bonds. The insulator was melted and quenched between the faces by the learned potential PET-MAD, with every mass set to 25 u, under restraints that keep the channel whole, its back bonds free of anions, the anions apart and the film unpolarised. Then r²SCAN relaxed it for up to about eight steps at one k-point, with the channel's inner planes held, and lined up the two sides by the potentials at their atoms. The insulator's edges are medians over 6 cells of the glass alone, which PET-MAD quenched and r²SCAN relaxed. They are from PBE0 with 1/ε∞ of exact exchange, in one snapshot of PET-MAD's zero-point and 300 K vibrations. The channel's edges are HSE06's at r²SCAN's lattice, with the valence edge raised as spin–orbit coupling raises r²SCAN's. The code is our DFT code, but for the channel's lattice and spin–orbit shift and the glass's ε∞, which are VASP's.", "check_against_measurements": {"summary": "This method failed its check, against internal photoemission from one group on 12 channels and photoemission from seven groups on silicon. Between channels, a change in the insulator's conduction edge over the channel's valence edge was 0.68 eV off (root mean square), where 0.5 was allowed and predicting no change gives 0.70. A change of insulator was 0.69 eV off for electrons, against 0.64, and 0.87 for holes, against 0.92. Without silica, both were about twice as far off as predicting no change. Against internal photoemission, the conduction edges of insulators other than silica lay 0.5 eV too low on silicon, on average, and 0.5 eV too high on germanium. Barriers for holes were 0.7 eV too high on average, and Al₂O₃'s and HfO₂'s on silicon 0.9 to 2.3 eV too high. Nine of the alloy channels weren't compared, SiGe among them. The channel's gap, which the barrier for electrons subtracts, is unchecked, as are the density, the permittivity and the bonds.", "properties": {}}, "caveats": ["The potential feels no long-range field, and it sets where the ions near the interface end up, and so the interface's dipole. Melting eight pairs again in r²SCAN moved their mean barriers by up to 0.7 eV, and the standard errors leave that out.", "A stack has a gap if r²SCAN gives it over 0.3 eV at its one k-point. The others are averaged in, and the mean is unsound if they are the majority.", "By our own rule, a cell is partly crystallised if its cations' strongest Bragg peak is over half a perfect crystal's. Glassy ones have 0.15 to 0.4 of it, and some lie between.", "The hybrid's gaps of these glasses can miss those of real films by about 2 eV either way. Silica's is 9.9 eV against a measured 8.9 (Afanas'ev and Stesmans, 2000)."], "this_stack": {"electron_barrier_ev": 0.728, "hole_barrier_ev": 2.532, "r2scan_gap_at_one_k_point_ev": 0.038}, "mean_of_all_stacks": {"electron_barrier_ev": 0.492, "hole_barrier_ev": 2.775, "percent_with_a_gap": 60.0}, "partly_crystallised": false, "strongest_bragg_peak_of_the_cations": 0.195, "mean_atom_of_the_channel_faces": {"bonds_to_insulator_anions": 2.0, "bonds_to_insulator_cations": 0.188, "bonds_along_the_face": 0.0, "share_with_under_four_bonds": 0.0}, "largest_force_left_ev_angstrom": 0.102, "quench_ps": 14.4, "structure_from_learned_potential": {"lattice_angstrom": [[10.88, 0.0, 0.0], [0.0, 10.88, 0.0], [0.0, 0.0, 31.932]], "sites_fractional": [["Si", 0.0244, 0.0225, 0.4268], ["Si", 0.2333, 0.2245, 0.42], ["Si", 0.9834, 0.4746, 0.4272], ["Si", 0.2871, 0.7803, 0.4289], ["Si", 0.4992, 0.9875, 0.4222], ["Si", 0.7693, 0.2712, 0.4335], ["Si", 0.5075, 0.5085, 0.429], ["Si", 0.7258, 0.7033, 0.4267], ["Si", 0.1218, 0.3708, 0.3821], ["Si", 0.3777, 0.1176, 0.3799], ["Si", 0.129, 0.8734, 0.3864], ["Si", 0.3758, 0.6253, 0.3852], ["Si", 0.6209, 0.3675, 0.3877], ["Si", 0.872, 0.1256, 0.3872], ["Si", 0.6306, 0.8612, 0.3831], ["Si", 0.8753, 0.614, 0.3836], ["Si", 0.9944, 0.2471, 0.3408], ["Si", 0.2475, 0.9947, 0.3399], ["Si", 0.0002, 0.7482, 0.3432], ["Si", 0.2489, 0.501, 0.342], ["Si", 0.5013, 0.2493, 0.341], ["Si", 0.7508, 0.9979, 0.3427], ["Si", 0.4985, 0.7474, 0.3403], ["Si", 0.7453, 0.4935, 0.3418], ["Si", 0.125, 0.125, 0.2981], ["Si", 0.375, 0.375, 0.2981], ["Si", 0.125, 0.625, 0.2981], ["Si", 0.375, 0.875, 0.2981], ["Si", 0.625, 0.125, 0.2981], ["Si", 0.875, 0.375, 0.2981], ["Si", 0.625, 0.625, 0.2981], ["Si", 0.875, 0.875, 0.2981], ["Si", 0.0, 0.0, 0.2555], ["Si", 0.25, 0.25, 0.2555], ["Si", 0.0, 0.5, 0.2555], ["Si", 0.25, 0.75, 0.2555], ["Si", 0.5, 0.0, 0.2555], ["Si", 0.75, 0.25, 0.2555], ["Si", 0.5, 0.5, 0.2555], ["Si", 0.75, 0.75, 0.2555], ["Si", 0.125, 0.375, 0.2129], ["Si", 0.375, 0.125, 0.2129], ["Si", 0.125, 0.875, 0.2129], ["Si", 0.375, 0.625, 0.2129], ["Si", 0.625, 0.375, 0.2129], ["Si", 0.875, 0.125, 0.2129], ["Si", 0.625, 0.875, 0.2129], ["Si", 0.875, 0.625, 0.2129], ["Si", 0.0, 0.25, 0.1704], ["Si", 0.25, 0.0, 0.1704], ["Si", 0.0, 0.75, 0.1704], ["Si", 0.25, 0.5, 0.1704], ["Si", 0.5, 0.25, 0.1704], ["Si", 0.75, 0.0, 0.1704], ["Si", 0.5, 0.75, 0.1704], ["Si", 0.75, 0.5, 0.1704], ["Si", 0.125, 0.125, 0.1278], ["Si", 0.375, 0.375, 0.1278], ["Si", 0.125, 0.625, 0.1278], ["Si", 0.375, 0.875, 0.1278], ["Si", 0.625, 0.125, 0.1278], ["Si", 0.875, 0.375, 0.1278], ["Si", 0.625, 0.625, 0.1278], ["Si", 0.875, 0.875, 0.1278], ["Si", 0.9919, 0.0082, 0.0845], ["Si", 0.2532, 0.2487, 0.0837], ["Si", 0.0039, 0.4999, 0.0844], ["Si", 0.2506, 0.7509, 0.0839], ["Si", 0.4988, 0.0015, 0.0824], ["Si", 0.7497, 0.2486, 0.0841], ["Si", 0.4937, 0.5081, 0.0868], ["Si", 0.7496, 0.7527, 0.0853], ["Si", 0.1424, 0.3892, 0.0411], ["Si", 0.3666, 0.1166, 0.0376], ["Si", 0.1198, 0.88, 0.0455], ["Si", 0.3836, 0.6358, 0.0398], ["Si", 0.6177, 0.3802, 0.0478], ["Si", 0.87, 0.1297, 0.0366], ["Si", 0.6338, 0.8818, 0.0407], ["Si", 0.8729, 0.6237, 0.0442], ["Si", 0.0294, 0.2455, 0.0036], ["Si", 0.2082, 0.0066, 0.9935], ["Si", 0.98, 0.7712, 0.0047], ["Si", 0.292, 0.4944, 0.9923], ["Si", 0.4817, 0.2738, 0.0044], ["Si", 0.7697, 0.9737, 0.9891], ["Si", 0.5332, 0.7414, 0.997], ["Si", 0.7232, 0.5182, 0.0044], ["O", 0.4528, 0.4145, 0.6349], ["Ga", 0.3507, 0.0799, 0.5577], ["Zr", 0.3604, 0.789, 0.6196], ["Ga", 0.1617, 0.5831, 0.8296], ["N", 0.8772, 0.4529, 0.7268], ["O", 0.3746, 0.9978, 0.831], ["O", 0.0493, 0.2435, 0.7434], ["O", 0.4967, 0.0479, 0.7122], ["Ga", 0.22, 0.2854, 0.7528], ["Ga", 0.9154, 0.0039, 0.5203], ["O", 0.5992, 0.4836, 0.551], ["O", 0.727, 0.2396, 0.4833], ["N", 0.7442, 0.6156, 0.8038], ["O", 0.1115, 0.0878, 0.6781], ["O", 0.3063, 0.8066, 0.8812], ["Ga", 0.7594, 0.1736, 0.621], ["N", 0.2793, 0.409, 0.7165], ["O", 0.7909, 0.7716, 0.466], ["N", 0.2861, 0.5598, 0.9425], ["O", 0.0069, 0.6034, 0.6479], ["N", 0.8861, 0.256, 0.8136], ["O", 0.5664, 0.2302, 0.9664], ["O", 0.0815, 0.3725, 0.6557], ["O", 0.1253, 0.6675, 0.7154], ["Zr", 0.2829, 0.0112, 0.7057], ["O", 0.534, 0.7417, 0.5141], ["Ga", 0.8363, 0.3069, 0.8715], ["N", 0.8221, 0.7508, 0.7224], ["O", 0.5675, 0.8515, 0.8646], ["Ga", 0.7807, 0.0795, 0.8943], ["O", 0.2741, 0.79, 0.5607], ["N", 0.5921, 0.18, 0.7933], ["Ga", 0.5387, 0.2085, 0.9117], ["O", 0.3502, 0.9927, 0.6053], ["Zr", 0.7245, 0.911, 0.719], ["O", 0.8283, 0.0241, 0.6046], ["Ga", 0.5901, 0.5393, 0.8254], ["N", 0.1925, 0.7415, 0.806], ["O", 0.037, 0.6403, 0.5596], ["O", 0.8815, 0.8708, 0.986], ["O", 0.2783, 0.483, 0.8542], ["O", 0.2859, 0.631, 0.6414], ["O", 0.08, 0.6521, 0.8777], ["O", 0.4457, 0.4772, 0.4757], ["O", 0.1293, 0.1275, 0.4374], ["O", 0.7817, 0.7148, 0.8839], ["Ga", 0.066, 0.8616, 0.8217], ["Zr", 0.1746, 0.5328, 0.6753], ["O", 0.7459, 0.9605, 0.5255], ["O", 0.971, 0.9663, 0.4693], ["O", 0.7735, 0.4548, 0.9619], ["Ga", 0.564, 0.9179, 0.9197], ["O", 0.304, 0.1338, 0.7541], ["O", 0.4571, 0.0554, 0.9117], ["O", 0.095, 0.8452, 0.6293], ["N", 0.1942, 0.1823, 0.8873], ["Ga", 0.5608, 0.5711, 0.5048], ["Zr", 0.9003, 0.6123, 0.8459], ["Ga", 0.0952, 0.2214, 0.5476], ["O", 0.2275, 0.1434, 0.5253], ["O", 0.7579, 0.7215, 0.5603], ["O", 0.3832, 0.3752, 0.9854], ["N", 0.5528, 0.5525, 0.8864], ["Ga", 0.7586, 0.1355, 0.7997], ["Zr", 0.5534, 0.3493, 0.5889], ["O", 0.2645, 0.7444, 0.4777], ["Zr", 0.7173, 0.8253, 0.8288], ["Ga", 0.1699, 0.2284, 0.6494], ["Ga", 0.702, 0.7946, 0.5119], ["Ga", 0.1062, 0.7917, 0.5712], ["Ga", 0.0522, 0.5045, 0.5228], ["O", 0.5905, 0.0215, 0.5848], ["O", 0.0398, 0.013, 0.7903], ["O", 0.6216, 0.9001, 0.7759], ["Ga", 0.3771, 0.8187, 0.5126], ["O", 0.8422, 0.7631, 0.6315], ["O", 0.8071, 0.4607, 0.6296], ["N", 0.4526, 0.2332, 0.5463], ["N", 0.1111, 0.123, 0.9813], ["O", 0.3101, 0.291, 0.4561], ["O", 0.0614, 0.7173, 0.9663], ["Ga", 0.0657, 0.1924, 0.9283], ["O", 0.3951, 0.8864, 0.4382], ["O", 0.6007, 0.2109, 0.6382], ["O", 0.1657, 0.3754, 0.5342], ["N", 0.7125, 0.9913, 0.939], ["O", 0.5343, 0.7782, 0.6074], ["N", 0.6297, 0.5951, 0.4481], ["Ga", 0.9444, 0.3666, 0.7719], ["Ga", 0.8247, 0.3044, 0.5273], ["Ga", 0.2723, 0.3107, 0.8591], ["O", 0.4837, 0.8154, 0.956], ["O", 0.1077, 0.9676, 0.8642], ["O", 0.4772, 0.6573, 0.8075], ["Ga", 0.3201, 0.2978, 0.5115], ["O", 0.8805, 0.3719, 0.444], ["O", 0.9154, 0.7904, 0.8201], ["Zr", 0.4749, 0.0516, 0.7749], ["O", 0.1861, 0.2759, 0.8105], ["O", 0.9027, 0.4446, 0.5439], ["N", 0.9333, 0.1662, 0.891], ["O", 0.0027, 0.3208, 0.9603], ["Zr", 0.4962, 0.0519, 0.6451], ["O", 0.6516, 0.9342, 0.6616], ["O", 0.0171, 0.9342, 0.5601], ["O", 0.8329, 0.4726, 0.881], ["O", 0.5707, 0.0564, 0.4602], ["O", 0.348, 0.8763, 0.7576], ["O", 0.7154, 0.2414, 0.5669], ["O", 0.0482, 0.5356, 0.4676], ["N", 0.3353, 0.1763, 0.6631], ["Zr", 0.2863, 0.0043, 0.889], ["Zr", 0.5945, 0.0935, 0.5224], ["Zr", 0.874, 0.6, 0.5984], ["N", 0.6352, 0.6329, 0.9813], ["Zr", 0.0014, 0.0101, 0.6253], ["O", 0.0217, 0.5024, 0.808], ["Ga", 0.2067, 0.7777, 0.7493], ["O", 0.7806, 0.0029, 0.8397], ["O", 0.9435, 0.177, 0.5276], ["O", 0.4319, 0.3185, 0.8811], ["Ga", 0.5844, 0.3147, 0.8307], ["Zr", 0.993, 0.0624, 0.7306], ["O", 0.9102, 0.9528, 0.6828], ["N", 0.6786, 0.2292, 0.8779], ["Zr", 0.3883, 0.8031, 0.8222], ["O", 0.8111, 0.0587, 0.7484], ["Ga", 0.8999, 0.3829, 0.6718], ["Ga", 0.3876, 0.3339, 0.6788], ["Zr", 0.0521, 0.1442, 0.8375], ["Zr", 0.9751, 0.7637, 0.6817], ["Zr", 0.7025, 0.5798, 0.92], ["Ga", 0.8043, 0.5968, 0.7481], ["O", 0.118, 0.9038, 0.7223], ["O", 0.3737, 0.8887, 0.6717], ["O", 0.0953, 0.1631, 0.6014], ["O", 0.4355, 0.977, 0.521], ["Ga", 0.3982, 0.5026, 0.8999], ["O", 0.2341, 0.9272, 0.9495], ["Zr", 0.6987, 0.8658, 0.6021], ["Zr", 0.1919, 0.7175, 0.9239], ["O", 0.8774, 0.2159, 0.659]]}, "structure_after_r2scan": {"lattice_angstrom": [[10.88, 0.0, 0.0], [0.0, 10.88, 0.0], [0.0, 0.0, 31.932]], "sites_fractional": [["Si", 0.0249, 0.0222, 0.4268], ["Si", 0.2328, 0.2248, 0.4207], ["Si", 0.9835, 0.474, 0.4275], ["Si", 0.2871, 0.7801, 0.4286], ["Si", 0.498, 0.9878, 0.4223], ["Si", 0.7687, 0.2717, 0.4331], ["Si", 0.5084, 0.51, 0.4293], ["Si", 0.7276, 0.7046, 0.4273], ["Si", 0.1225, 0.3718, 0.3822], ["Si", 0.3781, 0.1192, 0.3801], ["Si", 0.1288, 0.8728, 0.3864], ["Si", 0.3755, 0.6249, 0.3853], ["Si", 0.6204, 0.368, 0.3878], ["Si", 0.8715, 0.125, 0.3874], ["Si", 0.6317, 0.8621, 0.3836], ["Si", 0.8765, 0.6151, 0.3838], ["Si", 0.9944, 0.2474, 0.3414], ["Si", 0.2478, 0.9952, 0.3405], ["Si", 0.0006, 0.7485, 0.3429], ["Si", 0.2492, 0.5011, 0.3419], ["Si", 0.5014, 0.2498, 0.341], ["Si", 0.7506, 0.9981, 0.3426], ["Si", 0.499, 0.7478, 0.341], ["Si", 0.7456, 0.4939, 0.3423], ["Si", 0.125, 0.125, 0.2981], ["Si", 0.375, 0.375, 0.2981], ["Si", 0.125, 0.625, 0.2981], ["Si", 0.375, 0.875, 0.2981], ["Si", 0.625, 0.125, 0.2981], ["Si", 0.875, 0.375, 0.2981], ["Si", 0.625, 0.625, 0.2981], ["Si", 0.875, 0.875, 0.2981], ["Si", 0.0, 0.0, 0.2555], ["Si", 0.25, 0.25, 0.2555], ["Si", 0.0, 0.5, 0.2555], ["Si", 0.25, 0.75, 0.2555], ["Si", 0.5, 0.0, 0.2555], ["Si", 0.75, 0.25, 0.2555], ["Si", 0.5, 0.5, 0.2555], ["Si", 0.75, 0.75, 0.2555], ["Si", 0.125, 0.375, 0.2129], ["Si", 0.375, 0.125, 0.2129], ["Si", 0.125, 0.875, 0.2129], ["Si", 0.375, 0.625, 0.2129], ["Si", 0.625, 0.375, 0.2129], ["Si", 0.875, 0.125, 0.2129], ["Si", 0.625, 0.875, 0.2129], ["Si", 0.875, 0.625, 0.2129], ["Si", 0.0, 0.25, 0.1704], ["Si", 0.25, 0.0, 0.1704], ["Si", 0.0, 0.75, 0.1704], ["Si", 0.25, 0.5, 0.1704], ["Si", 0.5, 0.25, 0.1704], ["Si", 0.75, 0.0, 0.1704], ["Si", 0.5, 0.75, 0.1704], ["Si", 0.75, 0.5, 0.1704], ["Si", 0.125, 0.125, 0.1278], ["Si", 0.375, 0.375, 0.1278], ["Si", 0.125, 0.625, 0.1278], ["Si", 0.375, 0.875, 0.1278], ["Si", 0.625, 0.125, 0.1278], ["Si", 0.875, 0.375, 0.1278], ["Si", 0.625, 0.625, 0.1278], ["Si", 0.875, 0.875, 0.1278], ["Si", 0.991, 0.0086, 0.0844], ["Si", 0.252, 0.2488, 0.0838], ["Si", 0.0032, 0.5001, 0.0846], ["Si", 0.2497, 0.7509, 0.0843], ["Si", 0.4982, 0.0013, 0.0827], ["Si", 0.7494, 0.248, 0.0845], ["Si", 0.493, 0.5079, 0.0868], ["Si", 0.7494, 0.7521, 0.0853], ["Si", 0.1389, 0.3878, 0.0413], ["Si", 0.3651, 0.1158, 0.0379], ["Si", 0.1184, 0.8784, 0.0457], ["Si", 0.3801, 0.6343, 0.0398], ["Si", 0.6166, 0.3776, 0.0484], ["Si", 0.8665, 0.1287, 0.0362], ["Si", 0.6308, 0.8798, 0.0409], ["Si", 0.8716, 0.6218, 0.0439], ["Si", 0.0254, 0.2455, 0.0035], ["Si", 0.2065, 0.0067, 0.9946], ["Si", 0.9777, 0.7707, 0.005], ["Si", 0.289, 0.4895, 0.9937], ["Si", 0.4815, 0.2714, 0.0049], ["Si", 0.7664, 0.97, 0.9897], ["Si", 0.5302, 0.7381, 0.9975], ["Si", 0.7208, 0.515, 0.0051], ["O", 0.4466, 0.4057, 0.6348], ["Ga", 0.3456, 0.0754, 0.5583], ["Zr", 0.3524, 0.7799, 0.6201], ["Ga", 0.1536, 0.5739, 0.8291], ["N", 0.8701, 0.4439, 0.7269], ["O", 0.3713, 0.9874, 0.8306], ["O", 0.0424, 0.2333, 0.7433], ["O", 0.4855, 0.041, 0.712], ["Ga", 0.2124, 0.2768, 0.7538], ["Ga", 0.9116, 0.0013, 0.5196], ["O", 0.599, 0.4804, 0.5514], ["O", 0.7244, 0.2405, 0.4825], ["N", 0.7347, 0.6121, 0.8042], ["O", 0.1055, 0.0789, 0.6781], ["O", 0.2977, 0.7989, 0.8816], ["Ga", 0.7527, 0.1644, 0.621], ["N", 0.271, 0.3996, 0.7166], ["O", 0.7934, 0.7701, 0.467], ["N", 0.2798, 0.5527, 0.9435], ["O", 0.0004, 0.5951, 0.648], ["N", 0.8788, 0.2469, 0.8138], ["O", 0.5639, 0.2252, 0.9666], ["O", 0.0738, 0.3646, 0.656], ["O", 0.1178, 0.6577, 0.7159], ["Zr", 0.2764, 0.0043, 0.7064], ["O", 0.5331, 0.7409, 0.5144], ["Ga", 0.8304, 0.2985, 0.8722], ["N", 0.8187, 0.7415, 0.7226], ["O", 0.5618, 0.8431, 0.8654], ["Ga", 0.7726, 0.071, 0.8942], ["O", 0.2692, 0.7851, 0.5606], ["N", 0.5889, 0.1701, 0.7919], ["Ga", 0.5317, 0.2063, 0.912], ["O", 0.3461, 0.9868, 0.6054], ["Zr", 0.7192, 0.9003, 0.7196], ["O", 0.8217, 0.0152, 0.6048], ["Ga", 0.5822, 0.5332, 0.8266], ["N", 0.185, 0.733, 0.8061], ["O", 0.0307, 0.6356, 0.5601], ["O", 0.8797, 0.8697, 0.986], ["O", 0.2693, 0.477, 0.8549], ["O", 0.2782, 0.6214, 0.6409], ["O", 0.0713, 0.642, 0.8775], ["O", 0.4476, 0.4774, 0.4757], ["O", 0.1284, 0.128, 0.4375], ["O", 0.7761, 0.7073, 0.8842], ["Ga", 0.0587, 0.8525, 0.8224], ["Zr", 0.1676, 0.5244, 0.6755], ["O", 0.7422, 0.962, 0.5233], ["O", 0.974, 0.9642, 0.4694], ["O", 0.7675, 0.4487, 0.9625], ["Ga", 0.5579, 0.9129, 0.9203], ["O", 0.2972, 0.1254, 0.7552], ["O", 0.4525, 0.0513, 0.9107], ["O", 0.0882, 0.8375, 0.6284], ["N", 0.186, 0.1726, 0.8872], ["Ga", 0.5626, 0.5699, 0.5053], ["Zr", 0.8945, 0.6048, 0.847], ["Ga", 0.0899, 0.2169, 0.5482], ["O", 0.2227, 0.1392, 0.5259], ["O", 0.7546, 0.7204, 0.5604], ["O", 0.3835, 0.3736, 0.9862], ["N", 0.5466, 0.5457, 0.887], ["Ga", 0.7553, 0.1236, 0.7993], ["Zr", 0.5514, 0.3456, 0.5894], ["O", 0.2646, 0.7427, 0.4774], ["Zr", 0.71, 0.8145, 0.8298], ["Ga", 0.1623, 0.2204, 0.65], ["Ga", 0.701, 0.7949, 0.512], ["Ga", 0.1004, 0.7874, 0.5704], ["Ga", 0.0477, 0.5003, 0.5236], ["O", 0.5861, 0.0118, 0.585], ["O", 0.0323, 0.0045, 0.7903], ["O", 0.6163, 0.891, 0.7751], ["Ga", 0.375, 0.8154, 0.5132], ["O", 0.8329, 0.752, 0.6326], ["O", 0.7999, 0.4519, 0.629], ["N", 0.4473, 0.2292, 0.5476], ["N", 0.1067, 0.121, 0.9829], ["O", 0.306, 0.2917, 0.4575], ["O", 0.0563, 0.714, 0.9662], ["Ga", 0.0589, 0.1832, 0.929], ["O", 0.3936, 0.8869, 0.4374], ["O", 0.5944, 0.2033, 0.6378], ["O", 0.1609, 0.3715, 0.5357], ["N", 0.7071, 0.9847, 0.9396], ["O", 0.5266, 0.7677, 0.6087], ["N", 0.6299, 0.5973, 0.4479], ["Ga", 0.9376, 0.3569, 0.7721], ["Ga", 0.819, 0.3001, 0.5275], ["Ga", 0.2617, 0.3055, 0.8608], ["O", 0.4777, 0.8101, 0.9565], ["O", 0.1028, 0.9597, 0.864], ["O", 0.4668, 0.6482, 0.8079], ["Ga", 0.3152, 0.2922, 0.5129], ["O", 0.8795, 0.3723, 0.4435], ["O", 0.9086, 0.7814, 0.82], ["Zr", 0.4703, 0.041, 0.7754], ["O", 0.1763, 0.2704, 0.8113], ["O", 0.8976, 0.4398, 0.5441], ["N", 0.9263, 0.1567, 0.8915], ["O", 0.0009, 0.3174, 0.9593], ["Zr", 0.4886, 0.0457, 0.6456], ["O", 0.6435, 0.9263, 0.6626], ["O", 0.0097, 0.9291, 0.5598], ["O", 0.824, 0.4645, 0.8804], ["O", 0.5666, 0.0568, 0.4608], ["O", 0.3411, 0.8669, 0.7575], ["O", 0.7094, 0.2331, 0.5665], ["O", 0.0473, 0.5329, 0.4684], ["N", 0.3281, 0.1696, 0.6633], ["Zr", 0.2814, 0.9976, 0.8899], ["Zr", 0.5909, 0.0891, 0.5232], ["Zr", 0.8678, 0.5931, 0.5985], ["N", 0.6319, 0.6288, 0.9823], ["Zr", 0.9945, 0.0024, 0.6253], ["O", 0.0114, 0.4954, 0.8074], ["Ga", 0.2004, 0.7688, 0.7494], ["O", 0.773, 0.9934, 0.8397], ["O", 0.9387, 0.1738, 0.5274], ["O", 0.4157, 0.3161, 0.8869], ["Ga", 0.5893, 0.3054, 0.8281], ["Zr", 0.9876, 0.0527, 0.7307], ["O", 0.9053, 0.943, 0.6824], ["N", 0.6712, 0.2215, 0.8774], ["Zr", 0.3782, 0.794, 0.8229], ["O", 0.8062, 0.048, 0.7481], ["Ga", 0.8924, 0.3748, 0.6717], ["Ga", 0.3817, 0.3268, 0.6793], ["Zr", 0.0456, 0.1349, 0.838], ["Zr", 0.9701, 0.755, 0.6821], ["Zr", 0.6963, 0.5732, 0.9208], ["Ga", 0.7992, 0.5886, 0.7492], ["O", 0.1119, 0.8942, 0.7221], ["O", 0.3636, 0.8809, 0.6716], ["O", 0.0887, 0.1559, 0.6015], ["O", 0.4309, 0.9746, 0.5212], ["Ga", 0.3931, 0.4918, 0.9017], ["O", 0.2322, 0.9296, 0.9502], ["Zr", 0.69, 0.8561, 0.6038], ["Zr", 0.1851, 0.7061, 0.9239], ["O", 0.8704, 0.2076, 0.6588]]}, "definitions": "The barrier for holes is the channel's valence edge less the insulator's, and that for electrons is the insulator's conduction edge less the channel's. By our own rule, the glass's valence edge passes over one filled level for every 20 anions, which in oxides usually puts it 0.2 to 0.7 eV under the highest, and with nitrogen can put it further. Its conduction edge passes over up to as many empty levels that are spread over fewer than ten atoms.", "run_times": ["r²SCAN and HSE06 on the channel's crystal in our DFT code (8 atoms): 26 s on 16 vCPUs (Intel Xeon).", "melt, quench and vibrations of the glass with PET-MAD, 6 runs (115 atoms): 1,080 to 1,860 s each on 4 vCPUs (Intel Xeon).", "r²SCAN relaxation of the glass in our DFT code, 6 runs (115 atoms): 143 to 589 s each on 16 vCPUs (AMD EPYC, Intel Xeon).", "levels of the glass in our DFT code, once with HSE06 and twice with dielectric-dependent PBE0, 6 runs (115 atoms): 314 to 599 s each on 16 vCPUs (AMD EPYC, Intel Xeon).", "melt and quench of the insulator on the channel with PET-MAD, 10 runs (230 atoms): 1,176 to 1,352 s each on 16 vCPUs (AMD EPYC, Intel Xeon).", "r²SCAN relaxation of the stack in our DFT code, 10 runs (230 atoms): 109 to 415 s each on 16 vCPUs (AMD EPYC, Intel Xeon)."]}